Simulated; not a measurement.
{"formula": "Ca2AuGe2Si", "space_group": "Fmmm", "property": "relaxed structure and formation energy", "method": {"name": "r²SCAN", "program": "our DFT code", "known_error": "On alloys and other crystals with few anions or none in our tests, it missed measured formation enthalpies by 0.05 eV per atom and volumes by 1.5% on average. Its competing phases and elements may have used any of our builds. Put on one zero, their energies agreed within 0.13 meV per atom in nine of ten, but about one magnetic run in fifty ended in another state."}, "notes": ["A learned potential took the relaxation's first steps, and DFT finished it. No distortion of lower symmetry was looked for, except any that an order of spins or orbitals brings, so the crystal may be unstable against one.", "The values with spin–orbit coupling rest on a further run, with no atom moved. All the others leave it out. In our tests on six compounds, our DFT code and VASP differed by 0.01 eV per atom on average in the coupling's effect on the formation energy.", "The hull is built from a list of measured and predicted phases of these elements, in the same method. Most of those were relaxed by a learned potential and then loosely by DFT, which in a few left the potential's cell as it was.", "In our tests the cohesive energies of 22 transition metals missed by 0.4 eV per atom on average, and a compound carries its elements' errors in proportion.", "The states at the Fermi level are averaged over about 0.1 eV.", "A label such as Ca1 counts that element's sites, in the structure's order.", "The formation energy is relative to fcc Ca, fcc Au, diamond Ge and diamond Si.", "Our list of phases has no other structure of this formula, so none was compared."], "values": {"formation_energy_eV_per_atom": -0.674, "energy_above_hull_meV_per_atom": 5, "cohesive_energy_eV_per_atom": 4.01, "band_gap_eV": 0.0, "states_at_fermi_level_per_eV_per_atom": 0.14, "unenhanced_sommerfeld_coefficient_mJ_per_K2_per_mol_of_atoms": 0.33, "density_g_per_cm3": 5.64, "volume_Å3_per_atom": 22.11, "magnetic_order": "none", "formation_energy_with_spin_orbit_eV_per_atom": -0.686, "band_gap_with_spin_orbit_eV": 0.0, "states_at_fermi_level_with_spin_orbit_per_eV_per_atom": 0.15, "dimensions_of_bonding": 3, "is_polar": false, "nearest_neighbours_Å": {"Ge–Si": 2.37, "Au–Si": 2.38, "Ca–Au": 3.23, "Ca–Ge": 3.23}, "neighbours": {"Ca1": "4 Au at 3.23 Å, 4 Ge at 3.26 Å and 4 Si at 3.26 Å", "Ca2": "8 Ge (4 at 3.23 and 4 at 3.28 Å), 2 Si at 3.25 Å and 2 Au at 3.31 Å", "Au": "1 Si at 2.38 Å, 2 Ge at 2.49 Å and 6 Ca (4 at 3.23 and 2 at 3.31 Å)", "Ge": "1 Si at 2.37 Å, 1 Ge at 2.43 Å, 1 Au at 2.49 Å and 6 Ca (2 at 3.23, 2 at 3.26 and 2 at 3.28 Å)", "Si": "2 Ge at 2.37 Å, 1 Au at 2.38 Å and 6 Ca (2 at 3.25 and 4 at 3.26 Å)"}, "lowest_mixture_of_other_formulas": [{"formula": "CaGe2", "space_group": "R-3m", "share_of_atoms": 0.333, "formation_energy_eV_per_atom": -0.56, "structure_is_from": "the Materials Project"}, {"formula": "CaAuGe", "space_group": "Pnma", "share_of_atoms": 0.333, "formation_energy_eV_per_atom": -0.788, "structure_is_from": "the Materials Project"}, {"formula": "Ca2AuSi3", "space_group": "Fmmm", "share_of_atoms": 0.333, "formation_energy_eV_per_atom": -0.688, "structure_is_by_analogy": true}], "energy_above_that_mixture_meV_per_atom": 5}, "structure": {"cell": {"a": 8.373, "b": 8.709, "c": 14.559}, "sites": [["Ca", "8f", 0.25, 0.25, 0.25], ["Ca", "8h", 0, 0.2508, 0], ["Au", "8i", 0, 0, 0.3285], ["Ge", "16n", 0.2549, 0, 0.4166], ["Si", "8i", 0, 0, 0.1649]], "relaxed_in": "r²SCAN", "before_relaxation": {"source": "a guess, made by putting other elements into a known structure and scaling its cell", "space_group": "Fmmm", "cell": {"a": 8.261, "b": 9.144, "c": 14.328}, "sites": [["Ca", "8f", 0.25, 0.25, 0.25], ["Ca", "8h", 0, 0.2429, 0], ["Au", "8i", 0, 0, 0.3302], ["Ge", "16n", 0.2467, 0, 0.4138], ["Si", "8i", 0, 0, 0.1701]]}}, "notes_on_the_results": {"notes": ["No moments survive from a start with parallel spins.", "Its electrons could fill whole bands, but these overlap the next by at least 1.34 eV."]}, "run_times": {"relaxation_and_ground_state": ["The learned potential PET-MAD, first guess at the structure, which DFT may not use (12 atoms): 13 s on 4 vCPUs (AMD EPYC).", "Our DFT code, r²SCAN single point, 3 runs (12 atoms): from 14 s (32 k-points, spin-polarised) to 23 s (147 k-points, spin-polarised, light settings) on 4 vCPUs (AMD EPYC), summing to 54 s.", "Our DFT code, r²SCAN single point (12 atoms, 360 k-points): 12 s on 16 vCPUs (AMD EPYC).", "Our DFT code, r²SCAN relaxation (12 atoms, 147 k-points, 6 steps): 16 s on 16 vCPUs (AMD EPYC).", "Our DFT code, r²SCAN single point with band energies (12 atoms, 192 k-points, bands at 160 k-points): 17 s on 16 vCPUs (AMD EPYC).", "Our DFT code, r²SCAN single point with density of states (12 atoms, 75 k-points, 600-point k-mesh for the density of states): 16 s on 16 vCPUs (AMD EPYC).", "Our DFT code, r²SCAN+SOC single point with density of states (12 atoms, 75 k-points, 600-point k-mesh for the density of states): 38 s on 16 vCPUs (Intel Xeon).", "Together these used 31 vCPU-minutes."]}}